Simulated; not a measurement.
{"material": "amorphous As₄₂Se₅₈", "family": "selector and phase-change alloys", "design": {"base": "As", "second": "Se", "second_percent": 58, "third": null, "third_percent": 0, "fourth": null, "fourth_percent": 0}, "nominal_atomic_percent": {"As": 42.0, "Se": 58.0}, "method": "One cell of this glass, which learned potentials quenched from the melt and DFT then relaxed. One cell's values scatter about the glass's. The melts were cooled under a load, which was chosen to bring six trial glasses near their measured densities. So fast a quench leaves more disorder than a real glass has, and the composition may really crystallise or unmix. VASP then calculated the cells in r²SCAN+rVV10 at one k-point, without spin. A cell counts as relaxed if no force is over 0.15 eV/Å. A learned potential proposes how the ions follow a strain or a field, and directions in which it slides are pinned. That can leave one cell's modulus a fifth too high. The moduli are Voigt's averages, an upper bound. Neighbours are counted within 0.4 Å of the sum of their covalent radii but not across four-membered rings, and their means are over the atoms. The mean bond length averages each kind of bond's median. The formation energy is from the elements' crystals and molecules, whose runs had their own cutoff and k-meshes, with no correction. The electrons' responses are plain r²SCAN's. The spectrum is of independent electrons on a finer mesh, with the empty bands raised by HSE06's shift. Tauc's line is fitted where α is 100,000 to 400,000 per cm. The index is at 1550 nm, from that spectrum alone. The index leaves out the defects' absorption, below the Tauc gap or under 0.25 eV in r²SCAN. A nearly gapless cell's index can be a fifth from the others'.", "check_against_measurements": {"summary": "Against measurements on chalcogenide films and glasses, this method's mean error, and its root-mean-square error in a change, were: density 3% low and 4% (32 cases, and 1 with no value); Young's modulus 14% low and 20% (32 cases); index 7% high and 11% (18 cases); dielectric constant κ 4% high and 24% (8 cases, and 2 with no value); Tauc gap 22% low and 29% (27 cases). Over amorphous materials of all sorts, they were 1% high and 2% for 50 bond lengths, and 1% high and 13% for 53 coordination numbers. Between like materials the Tauc gap did no better than predicting no change. There were too few cases to judge dielectric constant κ. No formation energy or thermal conductivity was compared.", "properties": {"density": {"bar": "met", "least_change_taken_as_resolved": "10%"}, "Young's modulus": {"bar": "missed, with an error in a change of 20%, against a bar of 13% and 44% for predicting no change", "least_change_taken_as_resolved": "22%"}, "refractive index": {"bar": "missed, with an error in a change of 11%, against a bar of 3.5% and 22% for predicting no change", "least_change_taken_as_resolved": "13%"}, "mean bond length": {"bar": "missed, with an error in a change of 2.7% among films, against a bar of 2% and 22% for predicting no change", "least_change_taken_as_resolved": "4%"}, "mean coordination number": {"bar": "missed, with an error in a change of 13% (15% among films), against a bar of 10% and 69% for predicting no change", "least_change_taken_as_resolved": "17%"}}, "failed": {"Tauc gap, between like materials": "an error in a change of 29%, against a bar of 9% and 24% for predicting no change"}}, "atoms_in_the_cell": {"As": 42, "Se": 58}, "density_g_per_cm3": 4.388, "youngs_modulus_gpa": 15.033, "mean_coordination": 2.42, "mean_bond_length_angstrom": 2.428, "formation_energy_ev_per_atom": -0.039, "static_dielectric_constant": 9.673, "refractive_index": 2.793, "tauc_gap_ev": 1.607, "bulk_modulus_gpa": 13.285, "shear_modulus_gpa": 5.732, "electronic_dielectric_constant": 7.49, "hse06_gap_between_levels_at_gamma_ev": 1.826, "failures": [], "structure_from_the_learned_potential": {"cubic_cell_side_angstrom": 14.301, "positions_angstrom": {"As": [[0.697, 5.648, 2.352], [3.438, 3.803, 0.259], [1.202, 9.665, 11.321], [1.094, 10.333, 1.161], [11.649, 2.916, 5.294], [8.955, 13.038, 10.222], [1.659, 14.15, 5.201], [3.723, 1.822, 10.5], [12.729, 8.243, 5.836], [5.966, 3.498, 2.244], [11.936, 2.324, 7.734], [0.258, 1.364, 10.509], [2.121, 12.365, 8.754], [1.859, 9.182, 6.817], [13.133, 13.746, 12.843], [5.121, 3.846, 9.79], [10.499, 1.353, 1.315], [13.612, 4.452, 5.574], [12.976, 12.796, 1.927], [12.397, 6.525, 10.112], [10.896, 13.436, 7.317], [9.256, 8.126, 10.22], [3.123, 11.041, 4.331], [7.615, 1.681, 9.162], [12.718, 5.751, 13.741], [6.095, 12.368, 4.687], [3.483, 5.296, 6.105], [6.315, 6.765, 4.441], [6.159, 8.687, 10.968], [0.688, 8.077, 0.189], [9.153, 13.744, 4.082], [8.179, 13.706, 13.696], [3.586, 6.998, 9.718], [4.32, 12.012, 0.906], [5.332, 12.108, 11.909], [9.803, 10.246, 6.438], [6.942, 4.819, 7.341], [10.133, 8.23, 0.928], [4.583, 0.634, 7.243], [9.569, 8.622, 4.53], [10.166, 5.98, 1.921], [7.194, 9.086, 3.922]], "Se": [[1.76, 7.298, 11.268], [10.895, 11.984, 9.234], [0.918, 13.617, 11.606], [11.852, 6.061, 5.286], [1.879, 2.945, 11.504], [10.077, 5.884, 10.216], [1.631, 9.16, 4.433], [12.339, 8.526, 11.53], [12.688, 1.674, 12.0], [8.07, 7.095, 1.499], [13.063, 0.174, 7.624], [8.041, 8.054, 12.321], [5.77, 1.216, 1.482], [4.592, 5.537, 11.371], [10.576, 9.784, 2.698], [13.762, 3.868, 7.948], [2.682, 1.639, 8.292], [7.181, 7.821, 8.964], [13.557, 7.593, 2.105], [6.38, 10.258, 5.863], [8.239, 5.956, 5.643], [1.793, 12.733, 3.233], [3.847, 1.44, 0.08], [13.976, 0.245, 0.659], [7.198, 3.296, 10.886], [14.004, 4.153, 0.727], [3.814, 0.848, 4.961], [0.713, 1.708, 3.995], [4.799, 7.321, 6.274], [8.521, 3.009, 7.335], [2.407, 11.443, 13.785], [11.489, 11.788, 5.616], [4.289, 12.548, 7.694], [3.623, 3.905, 2.69], [2.606, 5.198, 8.382], [13.532, 9.826, 9.943], [2.989, 10.417, 9.901], [9.753, 1.043, 10.003], [0.612, 11.243, 7.202], [6.078, 10.939, 13.896], [9.228, 1.583, 13.586], [9.759, 12.409, 12.369], [7.527, 13.884, 5.932], [5.278, 3.679, 5.995], [5.723, 4.598, 0.111], [6.527, 14.231, 12.025], [7.712, 12.198, 2.904], [11.234, 8.745, 7.661], [0.265, 7.41, 7.152], [12.713, 1.197, 4.027], [6.646, 10.947, 10.262], [13.198, 10.946, 0.344], [10.606, 13.201, 1.409], [10.453, 4.912, 14.071], [4.236, 10.117, 2.384], [2.476, 6.822, 1.203], [13.203, 4.788, 11.593], [8.763, 1.607, 3.021]]}}, "structure_relaxed_by_dft": {"cubic_cell_side_angstrom": 14.3, "positions_angstrom": {"As": [[0.791, 5.674, 2.356], [3.401, 3.77, 0.209], [1.172, 9.677, 11.262], [1.075, 10.308, 1.125], [11.694, 2.992, 5.235], [8.934, 13.068, 10.193], [1.651, 14.225, 5.137], [3.66, 1.75, 10.561], [12.799, 8.25, 5.813], [5.946, 3.467, 2.189], [11.925, 2.265, 7.681], [0.174, 1.394, 10.574], [2.136, 12.366, 8.813], [1.9, 9.215, 6.804], [13.063, 13.741, 12.938], [5.086, 3.752, 9.818], [10.55, 1.333, 1.323], [13.698, 4.436, 5.587], [12.944, 12.739, 2.019], [12.411, 6.576, 10.173], [10.895, 13.41, 7.248], [9.264, 8.225, 10.252], [3.105, 11.131, 4.331], [7.688, 1.709, 9.181], [12.641, 5.666, 13.808], [6.06, 12.38, 4.672], [3.524, 5.312, 6.047], [6.392, 6.75, 4.49], [6.104, 8.721, 10.939], [0.595, 8.072, 0.174], [9.135, 13.719, 4.065], [8.215, 13.637, 13.692], [3.574, 6.978, 9.674], [4.29, 12.037, 0.887], [5.311, 12.19, 11.911], [9.804, 10.161, 6.438], [6.961, 4.805, 7.398], [10.205, 8.122, 0.938], [4.536, 0.659, 7.304], [9.598, 8.564, 4.503], [10.101, 5.885, 1.989], [7.217, 9.069, 3.918]], "Se": [[1.746, 7.298, 11.214], [10.812, 11.932, 9.144], [0.798, 13.598, 11.621], [11.949, 6.046, 5.212], [1.851, 2.941, 11.54], [10.082, 5.969, 10.322], [1.575, 9.266, 4.435], [12.356, 8.607, 11.53], [12.638, 1.683, 12.105], [8.088, 7.122, 1.462], [13.081, 0.132, 7.49], [7.982, 8.18, 12.327], [5.68, 1.164, 1.492], [4.623, 5.528, 11.326], [10.643, 9.731, 2.689], [13.727, 3.826, 7.973], [2.597, 1.596, 8.348], [7.219, 7.896, 8.958], [13.58, 7.563, 2.166], [6.458, 10.263, 5.863], [8.302, 6.066, 5.818], [1.842, 12.82, 3.152], [3.755, 1.376, 0.099], [13.975, 0.188, 0.755], [7.203, 3.323, 10.892], [14.041, 4.13, 0.773], [3.821, 0.921, 5.016], [0.719, 1.789, 3.914], [4.791, 7.369, 6.225], [8.592, 3.056, 7.357], [2.461, 11.281, 13.727], [11.474, 11.701, 5.596], [4.27, 12.562, 7.675], [3.607, 3.928, 2.66], [2.626, 5.199, 8.335], [13.517, 9.857, 9.862], [3.033, 10.42, 9.918], [9.801, 1.05, 10.058], [0.599, 11.229, 7.297], [6.062, 10.986, 13.877], [9.272, 1.518, 13.598], [9.741, 12.331, 12.312], [7.46, 13.913, 5.905], [5.355, 3.729, 5.929], [5.702, 4.51, 0.017], [6.549, 14.283, 12.084], [7.644, 12.248, 2.851], [11.24, 8.624, 7.618], [0.334, 7.402, 7.101], [12.725, 1.276, 3.922], [6.591, 10.994, 10.244], [13.174, 10.966, 0.347], [10.567, 13.171, 1.47], [10.444, 4.694, 14.185], [4.315, 10.21, 2.439], [2.481, 6.883, 1.108], [13.202, 4.805, 11.64], [8.828, 1.618, 3.055]]}}, "run_times": ["melt and quench on a learned NEP in LAMMPS, and an anneal on PET-MAD-S 1.6, 6 runs (100 atoms): 888 to 1,124 s each on 4 vCPUs (AMD EPYC).", "r²SCAN+rVV10 relaxation in VASP, 6 runs (100 atoms): 421 to 1,411 s each on 16 vCPUs (AMD EPYC, Intel Xeon).", "r²SCAN response to a field in VASP, 3 runs (100 atoms): 1,342 to 3,246 s each on 16 vCPUs (AMD EPYC).", "r²SCAN+rVV10 force constants in VASP, 3 runs (100 atoms): 529 to 800 s each on 16 vCPUs (AMD EPYC).", "r²SCAN+rVV10 elastic constants in VASP, 6 runs (100 atoms): 658 to 984 s each on 16 vCPUs (AMD EPYC, Intel Xeon).", "HSE06 levels in VASP, 4 runs (100 atoms): 150 to 220 s each on 16 vCPUs (AMD EPYC).", "r²SCAN optical spectrum in VASP, 4 runs (100 atoms): 362 to 926 s each on 16 vCPUs (AMD EPYC, Intel Xeon).", "r²SCAN response to a field in VASP, with no result: 5,145 s on 16 vCPUs (AMD EPYC)."]}